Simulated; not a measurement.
{"formula": "Ca4CuAu", "space_group": "C2/c", "property": "relaxed structure and formation energy", "method": {"name": "r²SCAN", "program": "dft", "known_error": "On alloys and other crystals with few anions or none in our tests, it missed measured formation enthalpies by 0.05 eV per atom and volumes by 1.5% on average. Its competing phases and elements may have used any of our builds. Put on one zero, their energies agreed within 0.13 meV per atom in nine of ten, but about one magnetic run in fifty ended in another state."}, "notes": ["A learned potential took the relaxation's first steps, and DFT finished it. No distortion of lower symmetry was looked for, except any that an order of spins or orbitals brings, so the crystal may be unstable against one.", "The values with spin–orbit coupling rest on a further run, with no atom moved. All the others leave it out.", "The hull is built from a list of measured and predicted phases of these elements, in the same method. Most of those were relaxed by a learned potential and then loosely by DFT, which in a few left the potential's cell as it was.", "In our tests the cohesive energies of 22 transition metals missed by 0.4 eV per atom on average, and a compound carries its elements' errors in proportion.", "The states at the Fermi level are averaged over about 0.1 eV.", "A label such as Ca1 counts that element's sites, in the structure's order.", "The formation energy is relative to fcc Ca, fcc Cu and fcc Au.", "Our list of phases has no other structure of this formula, so none was compared."], "values": {"formation_energy_eV_per_atom": -0.295, "energy_above_hull_meV_per_atom": 78, "cohesive_energy_eV_per_atom": 2.9, "band_gap_eV": 0.0, "states_at_fermi_level_per_eV_per_atom": 0.69, "unenhanced_sommerfeld_coefficient_mJ_per_K2_per_mol_of_atoms": 1.63, "density_g_per_cm3": 3.93, "volume_Å3_per_atom": 29.6, "magnetic_order": "none", "formation_energy_with_spin_orbit_eV_per_atom": -0.301, "band_gap_with_spin_orbit_eV": 0.0, "states_at_fermi_level_with_spin_orbit_per_eV_per_atom": 0.69, "dimensions_of_bonding": 3, "is_polar": false, "nearest_neighbours_Å": {"Ca–Cu": 2.94, "Ca–Au": 3.05}, "neighbours": {"Ca1": "2 Cu at 2.94 Å, 2 Au at 3.05 and 3.45 Å and 6 Ca at 3.30 to 3.78 Å", "Ca2": "2 Cu at 3.03 and 3.40 Å, 2 Au at 3.05 and 3.11 Å and 6 Ca at 3.63 to 3.85 Å", "Cu": "8 Ca (4 at 2.94, 2 at 3.03 and 2 at 3.40 Å) and 2 Cu at 3.41 Å", "Au": "8 Ca (4 at 3.05, 2 at 3.11 and 2 at 3.45 Å)"}, "lowest_mixture_of_other_formulas": [{"formula": "Ca5Au2", "space_group": "C2/c", "share_of_atoms": 0.583, "formation_energy_eV_per_atom": -0.573, "structure_is_from": "the Materials Project"}, {"formula": "Ca2Cu", "space_group": "Pnma", "share_of_atoms": 0.25, "formation_energy_eV_per_atom": -0.084, "structure_is_from": "the Materials Project"}, {"formula": "CaCu", "space_group": "P2_1/m", "share_of_atoms": 0.167, "formation_energy_eV_per_atom": -0.108, "structure_is_from": "the Materials Project"}], "energy_above_that_mixture_meV_per_atom": 78}, "structure": {"cell": {"a": 8.6, "b": 12.587, "c": 6.811, "beta": 105.54}, "sites": [["Ca", "8f", 0.0966, 0.1797, 0.0323], ["Ca", "8f", 0.1913, 0.4287, 0.4471], ["Cu", "4e", 0, 0.9999, 0.25], ["Au", "4e", 0, 0.6293, 0.25]], "relaxed_in": "r²SCAN", "before_relaxation": {"source": "a calculated one from the Alexandria database", "space_group": "C2/c", "cell": {"a": 8.634, "b": 12.642, "c": 6.874, "beta": 105.72}, "sites": [["Ca", "8f", 0.0964, 0.1798, 0.0354], ["Ca", "8f", 0.192, 0.4283, 0.4446], ["Cu", "4e", 0, 0.9993, 0.25], ["Au", "4e", 0, 0.6296, 0.25]]}}, "notes_on_the_results": {"notes": ["No lower state came from starting with parallel or opposed spins. The relaxation ended with a net 0.17 μB in its cell of 12 atoms, which counts as only a trace, so the final run had no spin."]}, "run_times": {"relaxation_and_ground_state": ["The learned potential PET-MAD, first guess at the structure, which DFT may not use (12 atoms): 10 s on 4 vCPUs (Intel Xeon).", "r²SCAN single point, 2 runs (12 atoms): 28 s (96 k-points, light settings) and 46 s (30 k-points, spin-polarised) on 4 vCPUs (Intel Xeon).", "r²SCAN single point, 9 runs (12 atoms): from 10 s to 53 s (both of those: 96 k-points, spin-polarised, light settings) on 16 vCPUs, summing to 4.1 min.", "r²SCAN relaxation (12 atoms, 120 k-points, spin-polarised, 5 steps): 80 s on 16 vCPUs (Intel Xeon).", "r²SCAN single point with band energies (12 atoms, 150 k-points, bands at 205 k-points): 37 s on 16 vCPUs (Intel Xeon).", "r²SCAN single point with density of states (12 atoms, 75 k-points, 600-point k-mesh for the density of states): 21 s on 16 vCPUs (Intel Xeon).", "r²SCAN+SOC single point with density of states (12 atoms, 75 k-points, 600-point k-mesh for the density of states): 1.7 min on 16 vCPUs (Intel Xeon).", "Together these used 2.2 vCPU-hours."]}}